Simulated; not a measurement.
{"formula": "Ag25Bi3O18", "space_group": "P-3", "property": "band gap", "method": {"name": "HSE06, without phonons or spin–orbit coupling, but for the values that name the coupling", "program": "dft", "known_error": "In our tests on 80 compounds of Cu or Ag, HSE06 missed the measured gap by 0.35 eV on average, and was usually too narrow."}, "notes": ["The change that spin–orbit coupling makes to the gap is from HSE06 made self-consistent with it."], "caution": "The crystal's structure or ground state is in some doubt; see the notes after the results.", "values": {"band_gap_eV": 1.1, "gap_type": "indirect", "valence_top_at": "Γ", "conduction_bottom_at": "K", "least_direct_gap_eV": 1.17, "least_direct_gap_at": "K", "band_gap_with_spin_orbit_eV": 1.09, "least_direct_gap_with_spin_orbit_eV": 1.16}, "structure": {"cell": {"a": 11.59, "c": 6.276}, "sites": [["Ag", "1a", 0, 0, 0], ["Ag", "3e", 0.5, 0, 0], ["Ag", "3f", 0.5, 0, 0.5], ["Ag", "6g", 0.0186, 0.2676, 0.1551], ["Ag", "6g", 0.0501, 0.7439, 0.3382], ["Ag", "6g", 0.234, 0.4831, 0.7465], ["Bi", "1b", 0, 0, 0.5], ["Bi", "2d", "1/3", "2/3", 0.2315], ["O", "6g", 0.0756, 0.1715, 0.7032], ["O", "6g", 0.1564, 0.4646, 0.0556], ["O", "6g", 0.1835, 0.6742, 0.4451]], "relaxed_in": "r²SCAN", "starting_structure": "a measured one from the Crystallography Open Database"}, "ground_state": {"method": "r²SCAN", "program": "dft", "energy_above_hull_meV_per_atom": 0, "band_gap_eV": 0.39, "band_gap_with_spin_orbit_eV": 0.38, "magnetic_order": "none"}, "notes_on_the_results": {"notes": ["The coupling changes the ground state's gap, and its direct gaps on average, by so little that the bands are taken not to be inverted by it.", "The remaining notes are on the crystal's structure and ground state.", "The ground state's band edges weren't searched for again with spin–orbit coupling, so its gap with that may be too wide."]}, "run_times": {"this_property": ["HSE06 single point with band energies, 2 runs (46 atoms): 73 s (9 k-points, bands at 4 k-points) and 1.7 min (16 k-points, bands at 2 k-points) on 32 vCPUs (AMD EPYC).", "HSE06+SOC single point with band energies (46 atoms, 16 k-points, bands at 1 k-point): 35 min on 8 vCPUs (AMD EPYC).", "Together these used 6.2 vCPU-hours."]}}